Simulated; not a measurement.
{"formula": "C16H15BrN2S2", "space_group": "P-1", "property": "Bader charges", "method": {"name": "r²SCAN+rVV10, with Bader's analysis of the density", "program": "our DFT code", "known_error": "In our tests on over 100 crystals, our DFT code's and VASP's mean charges of an element differed by 0.01 e in the median, and by about 0.3 e at most, in perchlorates, where our DFT code's match a calculation with all the electrons."}, "notes": ["Sites are numbered by element in the order of the structure's list, and are given only where an element's atoms differ by 0.05 e or more.", "A Bader charge is not an oxidation state: in a salt it's usually smaller, and in an alloy it also counts how the atoms share the space.", "Our own script averages the atoms' charges, and gives any maximum of the density on a bond between two like atoms of a non-metal or metalloid to those atoms.", "The remaining notes are on the crystal's structure and ground state.", "In a crystal of molecules, the gap in r²SCAN+rVV10 was typically 35 to 45% narrower than by G₀W₀ in our tests."], "structure": {"cell": {"a": 7.264, "b": 7.456, "c": 14.111, "alpha": 93.76, "beta": 97.33, "gamma": 102.34}, "sites": [["C", "2i", 0.014, 0.3632, 0.1411], ["C", "2i", 0.0249, 0.2318, 0.9783], ["C", "2i", 0.0509, 0.4337, 0.2446], ["C", "2i", 0.0619, 0.9824, 0.3036], ["C", "2i", 0.0994, 0.0699, 0.3956], ["C", "2i", 0.1366, 0.6064, 0.7139], ["C", "2i", 0.1602, 0.6768, 0.9127], ["C", "2i", 0.1602, 0.8828, 0.1517], ["C", "2i", 0.209, 0.9741, 0.249], ["C", "2i", 0.2739, 0.8266, 0.0887], ["C", "2i", 0.2894, 0.5395, 0.7775], ["C", "2i", 0.2866, 0.151, 0.4379], ["C", "2i", 0.3354, 0.6417, 0.8785], ["C", "2i", 0.3948, 0.0604, 0.2909], ["C", "2i", 0.434, 0.1471, 0.3837], ["C", "2i", 0.4278, 0.6736, 0.4136], ["H", "2i", 0.0182, 0.924, 0.565], ["H", "2i", 0.0838, 0.0797, 0.7275], ["H", "2i", 0.1153, 0.5385, 0.6411], ["H", "2i", 0.1112, 0.5827, 0.2531], ["H", "2i", 0.1546, 0.3678, 0.2834], ["H", "2i", 0.1806, 0.7553, 0.7095], ["H", "2i", 0.2391, 0.3921, 0.7831], ["H", "2i", 0.3577, 0.7879, 0.4226], ["H", "2i", 0.3708, 0.561, 0.4548], ["H", "2i", 0.4025, 0.5599, 0.9281], ["H", "2i", 0.4204, 0.5568, 0.7452], ["H", "2i", 0.4045, 0.6243, 0.3378], ["H", "2i", 0.439, 0.7725, 0.8799], ["H", "2i", 0.4197, 0.7894, 0.5868], ["H", "2i", 0.5125, 0.0603, 0.2511], ["N", "2i", 0.0277, 0.1568, 0.892], ["N", "2i", 0.1536, 0.7531, 0.0049], ["S", "2i", 0.1919, 0.3134, 0.0784], ["S", "2i", 0.3183, 0.2497, 0.5569], ["Br", "2i", 0.4647, 0.1674, 0.8969]], "relaxed_in": "r²SCAN+rVV10", "starting_structure": "a measured one from the Crystallography Open Database"}, "values": {"mean_charges_e": {"C": 0.1, "H": 0.04, "N": -1.28, "S": 0.19, "Br": 0.01}, "charges_of_unlike_sites_e": {"C1": -0.16, "C2": 0.9, "C3": 0.05, "C4": -0.03, "C5": -0.03, "C6": 0.03, "C7": 0.39, "C8": 0.48, "C9": 0.0, "C10": 0.33, "C11": 0.02, "C12": -0.21, "C13": 0.04, "C14": -0.04, "C15": -0.02, "C16": -0.15, "H1": 0.05, "H2": 0.08, "H3": 0.01, "H4": 0.03, "H5": 0.03, "H6": 0.0, "H7": 0.02, "H8": 0.07, "H9": 0.06, "H10": 0.04, "H11": 0.0, "H12": 0.06, "H13": 0.03, "H14": 0.05, "H15": 0.06, "N1": -1.22, "N2": -1.34, "S1": 0.29, "S2": 0.09}, "mean_basin_volumes_Å3": {"C": 9.5, "H": 6.5, "N": 13.1, "S": 25.5, "Br": 32.7}}, "ground_state": {"method": "r²SCAN+rVV10", "program": "our DFT code", "energy_above_hull_meV_per_atom": 220, "magnetic_order": "none"}, "notes_on_the_results": {"notes": ["The basins leave out 3% of the cell, where the density is under 0.001 electrons per bohr³."]}, "run_times": {"this_property": ["Our DFT code, r²SCAN+rVV10 single point with Bader charges (72 atoms, 60 k-points): 65 s on 16 vCPUs (Intel Xeon)."]}}